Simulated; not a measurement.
{"formula": "Sr6SnO8", "space_group": "Fm-3m", "property": "self-trapping of a carrier as a small polaron", "of": {"carrier": "electron"}, "method": {"name": "r²SCAN supercell at one k-point, searched from several distortions in PBEsol, with the carrier's self-interaction avoided by taking its energy from an orbital of the distorted, neutral cell and its forces from a run with a twentieth of it, and corrected for the cell's size", "program": "VASP 6.6.1, with our DFT code for the permittivities, and pydefect 0.10.1 for the correction", "known_error": "In 34 cases in oxides and halides, of which only three were free holes, it agreed with measurement on whether a carrier traps itself."}, "notes": ["A starting distortion around a single atom was calculated for Sn and Sr, and for no other element.", "The values leave out spin–orbit coupling.", "The remaining notes are on the crystal's structure and ground state.", "The gap in r²SCAN is typically 20 to 30% too narrow, by our tests."], "structure": {"cell": {"a": 10.135}, "sites": [["Sr", "24d", 0, 0.25, 0.25], ["Sn", "4a", 0, 0, 0], ["O", "8c", 0.25, 0.25, 0.25], ["O", "24e", 0.2105, 0, 0]], "relaxed_in": "r²SCAN", "starting_structure": "a calculated one, made by putting other elements into a structure from the Materials Project or the Crystallography Open Database and relaxing it with the learned potential PET-OMat"}, "values": {"trapping_energy_eV": 0.0}, "ground_state": {"method": "r²SCAN", "program": "our DFT code", "energy_above_hull_meV_per_atom": 31, "magnetic_order": "none"}, "notes_on_the_results": {"notes": ["The supercell has 60 atoms, and its images lie 10.1 Å apart. In that cell, at one mean-value k-point, away from Γ, VASP relaxed two starting distortions with PBEsol, and then with r²SCAN the lowest that stayed localised and the likeliest that didn't. In r²SCAN, at that k-point, the undistorted cell's lowest empty orbital is 37% on Sn, 33% on O and 29% on Sr, counting only what lies within spheres about the atoms, which would miss much of it if it is s-like.", "No self-trapped electron was found. Held on a single Sn (one with 6 O neighbours), it costs 0.34 eV more than a free electron at the conduction-band bottom, and is on the verge of spreading out. So the trapping energy is given as 0. A large polaron, wider than the cell, isn't ruled out."]}, "run_times": {"this_property": ["Our DFT code, r²SCAN single point (15 atoms, 4×4×4 k-mesh): 11 s on 4 vCPUs (Intel Xeon 6975P-C).", "Our DFT code, r²SCAN DFPT Γ-point phonons, permittivity and Born charges with their ground state (15 atoms, 4×4×4 k-mesh, further k-points of its own for the field's response): 35 s on 16 vCPUs (AMD EPYC).", "pydefect, finite-size charge corrections, 2 runs: 5 s each on 4 vCPUs (AMD EPYC)."]}}